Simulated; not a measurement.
{"formula": "Hf2Ni", "space_group": "I4/mcm", "property": "phonon spectrum", "method": {"name": "harmonic phonons by finite displacements in r²SCAN", "program": "The DFT code for the forces and phonopy 4.13 for the interpolation, with our own scripts for the force constants and sums", "known_error": "In our tests on crystals that r²SCAN makes metals without moments, the entropy at 298 K was typically 2% from the measured one and at worst 13% too low (13 crystals), the highest optical frequency at Γ, without any longitudinal shift, typically 4% and at worst 14% (14), and the zone's boundary wasn't tested."}, "notes": ["The force constants are from frozen waves at 8 distinct wavevectors, on a superlattice that is at least 12 Å across.", "The electrons are smeared by 0.15 eV, which weakens any anomaly that comes from the Fermi surface.", "The sums over the modes are given whether or not the crystal survives to each temperature, and leave out anharmonicity, thermal expansion and the electrons' part.", "The k-points can move a metal's low modes far: in our tests a denser mesh raised one by half in one metal, and made a large imaginary one real in another.", "An instability that the Fermi surface causes between the calculated wavevectors could be missed, as could a weak one to a uniform strain.", "The Debye temperature is that of a Debye spectrum with the same mean frequency, and can lie far from the usual one, which rests on the sound waves.", "The dispersion's lines are in the reciprocal axes of the conventional cell, and run from Γ up to the wave that doubles the primitive cell. A point with * is interpolated, which is least sure for the lowest branches, and can make a real mode imaginary.", "Wavevectors q are in the reciprocal axes of the conventional cell. After ≡ comes the shortest equivalent one.", "The values leave out spin–orbit coupling."], "caution": "The crystal's structure or ground state is in some doubt; see the notes after the results.", "structure": {"cell": {"a": 6.377, "c": 5.23}, "sites": [["Hf", "8h", 0.165, 0.665, 0], ["Ni", "4a", 0, 0, 0.25]], "relaxed_in": "r²SCAN", "starting_structure": "a measured one from the Crystallography Open Database"}, "values": {"has_imaginary_modes": false, "highest_frequency_cm-1": 218, "optical_frequencies_at_gamma_cm-1": [92, 92, 97, 102, 111, 124, 124, 124, 128, 146, 177, 177, 191, 191, 213], "frequencies_at_zone_boundary_cm-1": {"q = (1/2, 1/2, 0)": [40, 59, 67, 68, 99, 103, 104, 106, 114, 119, 129, 138, 146, 167, 190, 190, 191, 215], "q = (1/2, 0, 1/2)": [63, 63, 78, 78, 97, 97, 106, 106, 122, 122, 124, 124, 179, 179, 183, 183, 188, 188], "q = (0, 0, 1) ≡ (1, 0, 0)": [75, 75, 76, 77, 77, 89, 89, 108, 111, 125, 133, 136, 143, 179, 179, 191, 191, 218]}, "dispersion_cm-1": {"(ζ, 0, 0)": {"ζ = 0": [0, 0, 0, 92, 92, 97, 102, 111, 124, 124, 124, 128, 146, 177, 177, 191, 191, 213], "ζ = 1/4*": [18, 20, 48, 89, 89, 99, 105, 106, 123, 125, 126, 128, 145, 177, 180, 190, 192, 214], "ζ = 1/2*": [36, 42, 69, 85, 94, 99, 100, 104, 120, 126, 128, 134, 142, 176, 183, 188, 193, 217], "ζ = 3/4*": [55, 64, 74, 81, 85, 91, 94, 114, 114, 127, 135, 136, 137, 177, 181, 189, 192, 218], "ζ = 1": [75, 75, 76, 77, 77, 89, 89, 108, 111, 125, 133, 136, 143, 179, 179, 191, 191, 218]}, "(ζ, ζ, 0)": {"ζ = 0": [0, 0, 0, 92, 92, 97, 102, 111, 124, 124, 124, 128, 146, 177, 177, 191, 191, 213], "ζ = 1/8*": [11, 14, 36, 87, 94, 97, 105, 108, 123, 125, 126, 127, 146, 177, 179, 191, 191, 213], "ζ = 1/4*": [23, 28, 68, 79, 95, 98, 100, 107, 118, 125, 127, 132, 146, 174, 184, 190, 191, 215], "ζ = 3/8*": [34, 44, 72, 83, 92, 96, 106, 106, 113, 122, 129, 136, 146, 170, 188, 190, 191, 215], "ζ = 1/2": [40, 59, 67, 68, 99, 103, 104, 106, 114, 119, 129, 138, 146, 167, 190, 190, 191, 215]}, "(0, 0, ζ)": {"ζ = 0": [0, 0, 0, 92, 92, 97, 102, 111, 124, 124, 124, 128, 146, 177, 177, 191, 191, 213], "ζ = 1/4*": [25, 25, 56, 95, 95, 99, 103, 106, 121, 121, 125, 132, 157, 176, 176, 193, 193, 205], "ζ = 1/2*": [54, 54, 87, 91, 96, 96, 99, 109, 109, 118, 133, 137, 175, 175, 182, 183, 190, 190], "ζ = 3/4*": [75, 75, 80, 87, 87, 90, 90, 98, 103, 132, 133, 139, 154, 178, 178, 187, 187, 208], "ζ = 1": [75, 75, 76, 77, 77, 89, 89, 108, 111, 125, 133, 136, 143, 179, 179, 191, 191, 218]}}, "density_of_states": {"bin_width_cm-1": 20, "percent_of_modes": [0, 2, 5, 9, 18, 16, 17, 3, 8, 18, 4]}, "mean_frequency_cm-1": 125, "mean_frequency_by_element_cm-1": {"Hf": 101, "Ni": 173}, "debye_temperature_of_the_mean_frequency_K": 241, "widest_gap_cm-1": 0, "zero_point_energy_meV_per_atom": 23.3, "vibrational_free_energy_meV_per_atom": {"50 K": 22, "100 K": 17, "200 K": -8, "298 K": -44, "600 K": -199, "1000 K": -464}, "vibrational_entropy_J_per_K_mol_atoms": {"50 K": 5.4, "100 K": 15.7, "200 K": 30.6, "298 K": 40.0, "600 K": 57.1, "1000 K": 69.8}, "isochoric_heat_capacity_J_per_K_mol_atoms": {"50 K": 10.4, "100 K": 18.9, "200 K": 23.1, "298 K": 24.1, "600 K": 24.7, "1000 K": 24.9}, "isochoric_specific_heat_at_298_K_J_per_g_K": 0.174, "mean_on_site_force_constant_N_per_m": {"Hf": 119, "Ni": 108}, "rms_displacement_along_one_axis_at_298_K_Å": {"Hf": 0.084, "Ni": 0.086}, "rms_displacement_along_one_axis_at_0_K_Å": {"Hf": 0.033, "Ni": 0.043}, "rms_displacement_by_axis_at_298_K_Å": {"Hf": {"c": 0.079, "perpendicular to c": 0.086}, "Ni": {"c": 0.081, "perpendicular to c": 0.088}}}, "ground_state": {"method": "r²SCAN", "program": "dft", "energy_above_hull_meV_per_atom": 13, "magnetic_order": "none"}, "notes_on_the_results": {"notes": ["The zone's boundary is listed only where a wave doubles the cell. The softest mode there has 100% of its kinetic energy on Hf, and moves the atoms mostly perpendicular to c. Hf moves furthest.", "The spectrum has no gap wider than 6 cm⁻¹.", "The remaining notes are on the crystal's structure and ground state.", "Learned potentials relaxed some other structures of this formula and put them higher, and DFT didn't calculate them, so one may still be lower."]}, "run_times": {"this_property": ["r²SCAN single point (6 atoms, 864 k-points): 19 s on 4 vCPUs (Intel Xeon).", "r²SCAN single point, 28 runs: from 29 s (6 atoms, 864 k-points) to 10 min (36 atoms, 144 k-points) on 16 vCPUs (Intel Xeon), summing to 2.0 h.", "phonopy, phonon spectrum and thermal properties from given force constants (6 atoms): 2 s on 4 vCPUs (AMD EPYC).", "phonopy, phonon density of states from given force constants (6 atoms): 2 s on 4 vCPUs (AMD EPYC).", "phonopy, phonon dispersion from given force constants (6 atoms): 2 s on 4 vCPUs (AMD EPYC).", "Together these used 32 vCPU-hours."]}}